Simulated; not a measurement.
{"material": "amorphous La₀.₆Al₀.₄O₁.₅ on monolayer MoS₂", "family": "amorphous insulators on monolayer channels", "design": {"channel": "MoS2", "host": "La", "guest": "Al", "share": 0.4, "nitrogen": 0}, "what": "one cell of amorphous La₀.₆Al₀.₄O₁.₅", "formula": "Al16La24O60", "method": "Quenched from the melt with the learned potential PET-MAD, which also gave the vibrations, and relaxed with its cell in r²SCAN (our DFT code). The gap with vibrations is from one snapshot, so its difference from the gap at rest is noisy. A gap is at Γ. It passes over one filled level for every 20 anions, and up to as many empty ones that are spread over fewer than ten atoms. The optical permittivity is from r²SCAN in VASP.", "check_against_measurements": {"summary": "This method failed its check, against 20 barriers for holes by photoemission on MoS₂ and WS₂ of one or more layers. A change of insulator was 1.31 eV off (root mean square), where 0.5 was allowed and predicting no change gives 1.28. The values were 1.0 eV off, and the worst, one each of TiO₂ and ZnO, 2.5 eV. Three changes of channel on silica were 0.95 eV off, against 0.57. Six conduction edges by internal photoemission were from 0.4 eV too low to 1.4 eV too high. These figures are from before hydrogen was tethered to the anions in the melt. The channel's gap, which the barrier for electrons subtracts, is unchecked, as are the density, the permittivity and the bonds.", "properties": {}}, "caveats": ["By our own rule, a cell is partly crystallised if its cations' strongest Bragg peak is over half a perfect crystal's. Glassy ones have 0.15 to 0.4 of it, and some lie between.", "The hybrid's gaps of these glasses can miss those of real films by about 2 eV either way. Silica's is 9.9 eV against a measured 8.9 (Afanas'ev and Stesmans, 2000)."], "quench_ps": 14.4, "partly_crystallised": false, "density_g_cm3": 5.1, "optical_permittivity_zz": 3.566, "gap_ev": {"r2scan": 4.304, "hse06": 5.32, "dielectric_dependent_pbe0": 6.327, "dielectric_dependent_pbe0_with_vibrations": 6.048}, "cations": {"Al": {"anions_around": 4.062, "median_bond_angstrom": 1.763}, "La": {"anions_around": 6.833, "median_bond_angstrom": 2.481}}, "largest_force_left_ev_angstrom": 0.035, "structure_from_learned_potential": {"lattice_angstrom": [[11.5, 0.0, 0.0], [0.0, 11.5, 0.0], [0.0, 0.0, 11.5]], "sites_fractional": [["O", 0.4873, 0.3236, 0.5875], ["La", 0.4812, 0.202, 0.4149], ["O", 0.4614, 0.7438, 0.8501], ["O", 0.829, 0.3296, 0.7414], ["La", 0.587, 0.5559, 0.8303], ["La", 0.1558, 0.7368, 0.1239], ["O", 0.8929, 0.57, 0.7032], ["La", 0.2678, 0.9718, 0.4949], ["O", 0.7718, 0.1537, 0.1791], ["O", 0.9889, 0.4031, 0.9163], ["Al", 0.8154, 0.4508, 0.6475], ["O", 0.415, 0.9461, 0.0027], ["La", 0.9225, 0.1199, 0.5887], ["O", 0.1986, 0.0614, 0.92], ["O", 0.5071, 0.494, 0.0653], ["Al", 0.8433, 0.379, 0.8878], ["Al", 0.8468, 0.1633, 0.0443], ["La", 0.5269, 0.0317, 0.1581], ["O", 0.7728, 0.2749, 0.9742], ["Al", 0.6462, 0.0015, 0.6651], ["O", 0.414, 0.8347, 0.5099], ["O", 0.4146, 0.0187, 0.3305], ["La", 0.1413, 0.0719, 0.12], ["Al", 0.0183, 0.9177, 0.3763], ["O", 0.7602, 0.0801, 0.7322], ["O", 0.6452, 0.8727, 0.2098], ["O", 0.0473, 0.887, 0.0448], ["O", 0.2159, 0.3457, 0.9413], ["O", 0.0791, 0.3664, 0.3894], ["La", 0.6774, 0.3689, 0.1487], ["La", 0.8576, 0.914, 0.1594], ["O", 0.6438, 0.0719, 0.3668], ["Al", 0.1154, 0.6868, 0.3926], ["O", 0.2422, 0.1891, 0.4496], ["O", 0.4008, 0.5063, 0.7658], ["O", 0.5436, 0.1008, 0.6143], ["O", 0.8636, 0.4362, 0.4989], ["O", 0.872, 0.207, 0.407], ["O", 0.2044, 0.2611, 0.1951], ["La", 0.8679, 0.6235, 0.3103], ["La", 0.0929, 0.2248, 0.8403], ["Al", 0.6031, 0.8038, 0.8238], ["Al", 0.9263, 0.3489, 0.382], ["O", 0.893, 0.4048, 0.2415], ["O", 0.894, 0.8345, 0.3467], ["O", 0.9962, 0.6653, 0.4859], ["La", 0.8816, 0.6656, 0.9218], ["O", 0.2545, 0.1471, 0.6889], ["La", 0.1109, 0.8933, 0.8322], ["La", 0.3517, 0.7162, 0.6566], ["O", 0.6588, 0.3088, 0.3516], ["O", 0.8382, 0.7136, 0.1232], ["O", 0.7091, 0.6809, 0.45], ["O", 0.0429, 0.9788, 0.5136], ["O", 0.7178, 0.9174, 0.5639], ["O", 0.1501, 0.8323, 0.3594], ["O", 0.2481, 0.3896, 0.6162], ["La", 0.2123, 0.5444, 0.8842], ["Al", 0.8501, 0.9978, 0.832], ["O", 0.0548, 0.2641, 0.6266], ["O", 0.3343, 0.3873, 0.3638], ["O", 0.2255, 0.6083, 0.4573], ["Al", 0.3992, 0.5739, 0.1467], ["O", 0.649, 0.7111, 0.7119], ["O", 0.5074, 0.2296, 0.1746], ["La", 0.5884, 0.8728, 0.4152], ["O", 0.2661, 0.5181, 0.1027], ["Al", 0.3459, 0.5339, 0.402], ["La", 0.0636, 0.4126, 0.1156], ["O", 0.0157, 0.0142, 0.2585], ["La", 0.3794, 0.3194, 0.0459], ["O", 0.4787, 0.2283, 0.8806], ["O", 0.0714, 0.6192, 0.2621], ["O", 0.7578, 0.5001, 0.9307], ["La", 0.0743, 0.5055, 0.5876], ["O", 0.984, 0.0579, 0.7841], ["O", 0.2675, 0.8986, 0.6985], ["Al", 0.3846, 0.8002, 0.9714], ["O", 0.41, 0.7199, 0.0989], ["La", 0.3834, 0.054, 0.8117], ["O", 0.6638, 0.4632, 0.6548], ["O", 0.4372, 0.5899, 0.2938], ["O", 0.6765, 0.74, 0.9412], ["O", 0.9977, 0.1916, 0.0479], ["O", 0.8817, 0.8476, 0.8025], ["La", 0.6282, 0.6921, 0.1299], ["Al", 0.7439, 0.1778, 0.3292], ["La", 0.6181, 0.5017, 0.4467], ["Al", 0.2104, 0.3007, 0.3441], ["O", 0.0575, 0.6094, 0.007], ["Al", 0.2032, 0.2457, 0.5887], ["O", 0.2419, 0.7606, 0.9345], ["O", 0.1661, 0.6368, 0.7153], ["O", 0.8189, 0.0278, 0.978], ["O", 0.6863, 0.5406, 0.2493], ["La", 0.8296, 0.7505, 0.6014], ["Al", 0.3924, 0.4321, 0.6315], ["O", 0.5782, 0.9456, 0.7884], ["La", 0.6139, 0.2564, 0.7332], ["O", 0.4307, 0.5458, 0.5318]]}, "structure_after_r2scan": {"lattice_angstrom": [[11.705, -0.045, 0.486], [-0.045, 11.884, -0.359], [0.486, -0.359, 11.092]], "sites_fractional": [["O", 0.4786, 0.3267, 0.5763], ["La", 0.462, 0.2322, 0.3775], ["O", 0.4816, 0.774, 0.8178], ["O", 0.8278, 0.3195, 0.736], ["La", 0.5792, 0.5459, 0.8461], ["La", 0.1551, 0.7349, 0.104], ["O", 0.9062, 0.5514, 0.7175], ["La", 0.2579, 0.9747, 0.5035], ["O", 0.7549, 0.1458, 0.2051], ["O", 0.9833, 0.3875, 0.9223], ["Al", 0.8168, 0.4449, 0.6591], ["O", 0.4218, 0.95, 0.9987], ["La", 0.9224, 0.1202, 0.5887], ["O", 0.1889, 0.0615, 0.9215], ["O", 0.5003, 0.4811, 0.0462], ["Al", 0.8406, 0.3636, 0.8904], ["Al", 0.8411, 0.1587, 0.0665], ["La", 0.555, 0.0387, 0.1227], ["O", 0.7819, 0.2646, 0.9903], ["Al", 0.6642, 0.9849, 0.6962], ["O", 0.4075, 0.8481, 0.4995], ["O", 0.4499, 0.0439, 0.3209], ["La", 0.132, 0.075, 0.1311], ["Al", 0.0227, 0.9064, 0.3804], ["O", 0.764, 0.0876, 0.7346], ["O", 0.645, 0.8978, 0.2274], ["O", 0.0491, 0.8888, 0.0553], ["O", 0.2131, 0.3334, 0.9263], ["O", 0.0754, 0.3748, 0.3832], ["La", 0.6653, 0.3803, 0.1383], ["La", 0.8585, 0.9135, 0.1742], ["O", 0.6407, 0.1358, 0.4578], ["Al", 0.1205, 0.6825, 0.3788], ["O", 0.2408, 0.2047, 0.4309], ["O", 0.3973, 0.5167, 0.7642], ["O", 0.5346, 0.0403, 0.6663], ["O", 0.8628, 0.4471, 0.5026], ["O", 0.8671, 0.2267, 0.416], ["O", 0.2047, 0.2662, 0.1807], ["La", 0.8689, 0.6241, 0.2966], ["La", 0.0788, 0.2089, 0.849], ["Al", 0.6301, 0.7857, 0.8375], ["Al", 0.9249, 0.3585, 0.3815], ["O", 0.8958, 0.4102, 0.2412], ["O", 0.9018, 0.825, 0.3536], ["O", 0.0024, 0.6645, 0.4834], ["La", 0.8665, 0.6533, 0.9178], ["O", 0.271, 0.1375, 0.658], ["La", 0.0938, 0.8894, 0.8379], ["La", 0.3457, 0.7259, 0.6548], ["O", 0.653, 0.3296, 0.3449], ["O", 0.8226, 0.7231, 0.1297], ["O", 0.7323, 0.663, 0.46], ["O", 0.044, 0.9652, 0.5254], ["O", 0.7239, 0.9087, 0.5702], ["O", 0.1501, 0.8235, 0.3406], ["O", 0.2437, 0.3901, 0.6254], ["La", 0.1988, 0.5217, 0.8611], ["Al", 0.8315, 0.984, 0.8438], ["O", 0.0629, 0.2448, 0.6351], ["O", 0.3289, 0.398, 0.342], ["O", 0.2276, 0.6137, 0.4433], ["Al", 0.3927, 0.5768, 0.1152], ["O", 0.6947, 0.6846, 0.7349], ["O", 0.5062, 0.2322, 0.1562], ["La", 0.5762, 0.9415, 0.4383], ["O", 0.2634, 0.5235, 0.0709], ["Al", 0.35, 0.5408, 0.3855], ["La", 0.0659, 0.4139, 0.115], ["O", 0.0102, 0.0149, 0.2833], ["La", 0.3717, 0.3169, 0.0293], ["O", 0.4756, 0.2236, 0.8583], ["O", 0.0774, 0.6096, 0.2462], ["O", 0.7491, 0.4797, 0.9358], ["La", 0.0732, 0.513, 0.5778], ["O", 0.969, 0.0472, 0.7937], ["O", 0.2531, 0.9025, 0.6927], ["Al", 0.3936, 0.8075, 0.9538], ["O", 0.4145, 0.7141, 0.0669], ["La", 0.3702, 0.051, 0.8067], ["O", 0.665, 0.4473, 0.6674], ["O", 0.4257, 0.6015, 0.2652], ["O", 0.651, 0.7145, 0.967], ["O", 0.9897, 0.182, 0.0671], ["O", 0.8902, 0.8373, 0.8184], ["La", 0.6085, 0.7076, 0.1711], ["Al", 0.735, 0.2047, 0.3555], ["La", 0.6325, 0.504, 0.4651], ["Al", 0.2068, 0.3113, 0.3345], ["O", 0.0496, 0.6168, 0.9865], ["Al", 0.2094, 0.2463, 0.5874], ["O", 0.2548, 0.7742, 0.9136], ["O", 0.172, 0.6356, 0.7052], ["O", 0.8076, 0.0246, 0.0007], ["O", 0.679, 0.5479, 0.248], ["La", 0.8403, 0.755, 0.5974], ["Al", 0.3868, 0.4379, 0.6255], ["O", 0.6757, 0.9233, 0.834], ["La", 0.6086, 0.2385, 0.6914], ["O", 0.4267, 0.5435, 0.5186]]}, "run_times": ["r²SCAN and HSE06 on the channel in our DFT code, 2 runs (3 to 12 atoms): 8 to 30 s each on 16 vCPUs (AMD EPYC, Intel Xeon).", "melt, quench and vibrations of the glass with PET-MAD, 6 runs (100 atoms): 806 to 864 s each on 4 vCPUs (Intel Xeon).", "r²SCAN relaxation of the glass in our DFT code, 6 runs (100 atoms): 93 to 363 s each on 16 vCPUs (AMD EPYC, Intel Xeon).", "levels of the glass in our DFT code, once with HSE06 and twice with dielectric-dependent PBE0, 6 runs (100 atoms): 216 to 385 s each on 16 vCPUs (AMD EPYC).", "melt and quench of the film with PET-MAD, 16 runs (122 atoms): 1,519 to 2,433 s each on 4 vCPUs (AMD EPYC).", "relaxation of the sheet on the film with PET-MAD and D3, 16 runs (158 atoms): 473 to 673 s each on 4 vCPUs (AMD EPYC).", "r²SCAN+rVV10 relaxation of the stack in our DFT code, 16 runs (158 atoms): 81 to 330 s each on 16 vCPUs (AMD EPYC, Intel Xeon)."]}